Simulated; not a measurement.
{"formula": "Mo3Rh2Ir3", "space_group": "Immm", "property": "Mössbauer parameters", "of": {"nucleus": "193Ir"}, "method": {"name": "r²SCAN", "program": "dft", "known_error": "These runs use's own PAW data, which differ from the ground state's."}, "notes": ["Spin–orbit coupling is left out, which can move the gradients at and beside Ir. In our tests it moved some heavy elements' by next to nothing, and Bi's in Bi₂Se₃ by over half."], "structure": {"cell": {"a": 3.867, "b": 3.874, "c": 15.474}, "sites": [["Mo", "2a", 0, 0, 0], ["Mo", "4j", 0.5, 0, 0.3728], ["Rh", "4i", 0, 0, 0.2514], ["Ir", "2c", 0.5, 0.5, 0], ["Ir", "4j", 0.5, 0, 0.124]], "relaxed_in": "r²SCAN", "starting_structure": "a calculated one from the Alexandria database"}, "values": {"sites": {"Ir1": {"isomer_shift_mm_per_s": 1.0, "quadrupole_splitting_mm_per_s": -0.46, "Vzz_1e21_V_per_m2": -2.99, "asymmetry": 0.04, "Vzz_axis": "along c"}, "Ir2": {"isomer_shift_mm_per_s": 1.04, "quadrupole_splitting_mm_per_s": 0.54, "Vzz_1e21_V_per_m2": 3.51, "asymmetry": 0.1, "Vzz_axis": "along a"}}, "mean_isomer_shift_mm_per_s": 1.03}, "ground_state": {"method": "r²SCAN", "program": "dft", "energy_above_hull_meV_per_atom": 63, "magnetic_order": "none"}, "notes_on_the_results": {"notes": ["The parameters are for atoms at rest. Velocities are for the γ ray of 73 keV. The splitting has the sign of eQVzz, for the ground level's tabulated quadrupole moment Q of +751 mb (Stone, IAEA, INDC(NDS)-0833, 2021). A site's number counts its element's sites in the structure's order.", "By Löwdin's projections in the DFT code, Ir1's d orbitals hold 7.85 electrons, and dxy + dx²−y² − (dxz + dyz)/2 − dz² is 0.00, with z along the axis of Vzz; Ir2's d orbitals hold 7.86 electrons, and dxy + dx²−y² − (dxz + dyz)/2 − dz² is +0.01, with z along the axis of Vzz. These counts move charge from anions to cations, so they compare only between sites with like neighbours, and to about 0.03 electron. A positive imbalance makes Vzz more positive, but uneven p orbitals, which aren't counted, often outweigh it.", "The isomer shift is against Ir metal, from the density at the nucleus by a straight line that is fitted to the measured shifts of 7 sites. So few sites make the known error itself unsure, and five of them are complex ions, which we calculated in salts of our own choice."]}, "run_times": {"this_property": ["r²SCAN single point with electric field gradients (8 atoms, 3,456 k-points): 2.8 min on 4 vCPUs (Intel Xeon).", "r²SCAN single point with electric field gradients on a coarser k-mesh as a check (8 atoms, 1,728 k-points): 82 s on 4 vCPUs (Intel Xeon).", "r²SCAN single point (8 atoms, 800 k-points): 37 s on 4 vCPUs (Intel Xeon).", "Together these used 19 vCPU-minutes."]}}